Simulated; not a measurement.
{"property": "core-level binding energies and their shifts (XPS)", "surface": "Ge(100)-(2×1), with one OH and one H on each dimer, and every OH on the same side of the row", "species": "HfCp(NMe2)3 ((cyclopentadienyl)tris(dimethylamido)hafnium), after a reaction on the surface. It has become C11H24HfN3 (with H from the slab, bonded to the surface's O). Within the slab 1 O–H bond opened.", "structure_from": "r²SCAN+rVV10 in our DFT code relaxed it, after a search with a learned potential. That search was for the whole adsorbate and met this product on the way, so other products may lie lower, and the barrier to it wasn't calculated. In that functional it lies at -2.31 eV from the clean slab and the free adsorbate.", "series": ["Core levels of the products of the adsorption of compounds of Hf on Ge(100)-(2×1), with one OH and one H on each dimer, and every OH on the same side of the row, changing the ligands", "Core levels of the products of the adsorption of HfCp(NMe2)3 on the hydroxylated (100) faces of Si and Ge, changing the share of Ge", "Core levels of the products of the adsorption of HfCp(NMe2)3 on Ge(100), changing how the surface is ended"], "slab": "The slab was cut from the bulk crystal, with 7 atomic layers and an H-capped back. The lowest 2 layers and their H are held. The best arrangements from annealing with the learned potential PET-MAD-S were at most 0.01 eV lower in DFT. Here its cell has 56 Ge, 47 H, 4 O, Hf, 11 C and 3 N in all, on 1.28 nm², which makes 0.78 of the added species per nm².", "definition": "A binding energy is the energy that takes one electron out of that atom's core shell, with the other electrons relaxed and the nuclei held, as in the main line of an X-ray photoelectron spectrum (XPS). It counts from the clean face's vacuum level, with the substrate's own lines held where they are on the clean face, as spectra are aligned in practice. A measured spectrum counts from the sample's Fermi level, and so lies several eV lower, so it's the distances between the lines here, the substrate's included, that compare with one. A shift is this line less the other, so that a positive one is a higher binding energy. Its initial-state part is the change in the depth of the shell's Kohn–Sham level without a hole, and its final-state part is the rest, which is negative where the hole is better screened. Satellites, multiplets and vibrations are left out.", "method": "Plane-wave PAW DFT in VASP 6.6.1, in r²SCAN, HSE06 and PBEsol, all on that one structure, with a cutoff of 450 eV, real-space projectors, Gaussian smearing of 0.05 eV, a shifted 2×2 mesh, and the Coulomb kernel cut off across the vacuum. The PAW files are Ge_d, H, O, Hf_sv_GW, C and N_GW. Each energy is the difference of two self-consistent total energies, with and without the hole (ΔSCF). The hole is spherical and has no spin, and the rest of the core is frozen. The runs have no spin. The electron leaves the slab. Our own classical correction turns the thin slab, with a hole in every cell, into a thick solid with one hole. It treats the hole as a charge in a layered dielectric (after Komsa and Pasquarello, Phys. Rev. Lett. 110, 095505, 2013), whose permittivity is the slab's own answer to a field in r²SCAN. With a hole the bands' fillings are held, with few or no empty bands, so VASP's warnings of too few bands and of their order are expected. The energy is minimised until a step gains under 3 meV, or for at most 16 steps (twice, if those still gain over 30), in PBEsol from the ground state's orbitals, and then in each other functional from the last one's. That aims at the state which grows out of the ground state, though where the hole pulls an empty level down, electrons can drift into it. Ge's 3d shell is in the valence, so a hole in its 3p shell stands in for one in 3d. HSE06 took one point of that mesh, plus r²SCAN's change from there to the whole mesh. Charges are Bader's, from critic2, and count the hole's own. They're only a rough guide to a shift, since a hole makes its atom's basin swell, and the border between two atoms of one element moves easily. So a species' gain of Bader electrons overstates what the hole draws from the slab, most of all where its atom is bonded to the surface. A bond here is a distance within about 0.4 Å of the sum of two covalent radii.", "scale": "The calculation gives only differences, so each functional is made to match one measured line of each element, which no shift depends on: Hf 4f7/2 at 14.2 eV from the Fermi level in hafnium (as given by the X-Ray Data Booklet), with HSE06 made to match r²SCAN on HfCl4 gas instead; N 1s at 405.52 eV in NH3 gas (as given by Jana and Herbert, 2023); C 1s at 290.84 eV in CH4 gas (as given by Wang and Chong, 2025); O 1s at 539.9 eV in H2O gas (as given by Ozaki et al., 2016); Ge 3d5/2 at 36.85 eV in GeH4 gas (our estimate from the unresolved doublet's 36.9 eV in Perry and Jolly, 1973, on a later calibration). ", "known_errors": "Our lab check was on bare and ended faces of Si, Ge, diamond and SiC, small organic molecules on Si and Ge, and bare III–V faces. r²SCAN missed 31 measured shifts between two lines of one element in one sample by 0.12 eV on average, or 25% of their mean size (HSE06 by 0.12 eV and PBEsol by 0.14 eV), and by 0.6 at most, and had the right sign in 24 of the 25 of 0.2 eV or more. It missed 6 distances between lines of unlike elements by 0.17 eV on average, or 0.06% (HSE06 by 0.16 eV and PBEsol by 0.24 eV), and by 0.3 at most. In a change of those from one species or surface to another it missed by 0.23 eV, or 25% of the changes' mean size. That met our own marks. It had no case like this one, with such a species on this sort of substrate, so these values' errors may be larger. A transition metal's own line in a compound is less sure: r²SCAN missed 6 measured shifts of Ti, Cr, Fe and Co between gases by 0.45 eV on average, or 18% (HSE06 by 0.30 eV). The scale of Hf is set in a metallic crystal, and carries over to other materials less well. On such scales r²SCAN's binding energies of gases were off from measurements by -0.1 to +0.1 eV for Sn, -1.2 to -0.3 eV for Ti, -1.1 to -0.3 eV for Cr, +0.3 to +0.4 eV for Fe and +0.2 to +0.9 eV for Co (at most 0.3%), and no other element was tested. A distance between such a line and another element's has that error too, and shifts between like compounds should be surer. On the molecules by which we chose the PAW files, r²SCAN's shifts differed on average from those of all-electron PySCF, whose whole core relaxes, by 0.04 eV for Hf (2%; 3 molecules; 0.25 eV in the final-state part alone), 0.04 eV for N (1%; 8 molecules; 0.02 eV in the final-state part alone), 0.05 eV for C (1%; 10 molecules; 0.03 eV in the final-state part alone), 0.03 eV for O (2%; 8 molecules; 0.05 eV in the final-state part alone) and 0.04 eV for Ge (1%; 5 molecules; 0.10 eV in the final-state part alone). In tests on a few insulators and semiconductors, a line moved by 0.03 eV on average and 0.16 at most with the holes twice as far apart, at the same coverage (21 holes, in PBEsol); by 0.03 eV on average and 0.10 at most with a thicker slab (9 holes, in PBEsol); by 0.01 eV on average and 0.08 at most with a finer k-mesh (15 holes, in PBEsol); by 0.03 eV on average and 0.13 at most with a cutoff of 600 eV and exact projectors (9 holes, in r²SCAN). No shift of a surface species from a free molecule was checked against measurements, and such a one also has the error of the face's vacuum level. The lines are for this coverage, and include the field of the species in the other cells. In three PBEsol tests outside metals, a quarter of the coverage moved a line by 0.14 to 0.37 eV, or 14 to 27% of the species' change to the vacuum level. A line also depends on its structure: bonds 0.02 Å shorter moved one molecule's Hf 4f by 0.22 eV.", "substrate": {"about": "Its own lines are of a hole on one atom near the clean slab's middle, which is only 6 Å under its outermost atoms, moved by their initial-state shifts to the mean of that element's atoms there.", "binding_energy_eV": {"Ge 3d5/2": {"r²SCAN": 33.84, "HSE06": 33.95, "PBEsol": 33.87}}, "standard_deviation_of_those_atoms'_levels_in_r²SCAN_eV": {"Ge": 0.11}, "electronic_permittivity_in_the_slab's_middle_in_r²SCAN": 13.1, "change_of_the_vacuum_level_from_the_clean_face's_in_r²SCAN_eV": -0.54}, "lines": [{"line": "Hf 4f7/2", "atom": "Hf1", "which_is": "Hf in C11H24HfN3, bonded to 3 N and 5 C, and to O of the surface", "atoms_like_it_with_itself": 1, "bond_lengths_ang": {"N": [2.04, 2.17, 2.55], "C": [2.51, 2.52, 2.53, 2.56, 2.56], "surface O": [1.97]}, "height_over_the_clean_face's_outermost_heavy_atom_ang": 1.9, "binding_energy_eV": {"r²SCAN": 20.18, "HSE06": 20.11, "PBEsol": 19.85}, "shifts": [{"from": "free HfCp(NMe2)3's Hf bonded to 3 N and 5 C", "eV": {"r²SCAN": -0.27, "HSE06": -0.27, "PBEsol": -0.32}, "initial-state_part_in_r²SCAN_eV": 0.88, "final-state_part_in_r²SCAN_eV": -1.15}], "in_r²SCAN": {"bader_charge_without_and_with_the_hole_e": [2.38, 2.36], "species'_gain_of_bader_electrons_with_the_hole": 0.26, "correction_for_the_hole's_images_already_included_eV": 3.1}}, {"line": "N 1s", "atom": "N2", "which_is": "N in C11H24HfN3, bonded to 2 C and Hf", "atoms_like_it_with_itself": 2, "bond_lengths_ang": {"C": [1.45, 1.46], "Hf": [2.17]}, "hydrogen_bonds": ["accepted from O, 1.77 Å from the H"], "height_over_the_clean_face's_outermost_heavy_atom_ang": 1.2, "binding_energy_eV": {"r²SCAN": 401.83, "HSE06": 401.85, "PBEsol": 402.01}, "shifts": [{"from": "free HfCp(NMe2)3's N bonded to 2 C and Hf (the mean of 3 such atoms, at 402.88 eV in r²SCAN, which lie from 402.71 to 402.98)", "eV": {"r²SCAN": -1.04, "HSE06": -1.02, "PBEsol": -1.07}, "initial-state_part_in_r²SCAN_eV": 0.24, "final-state_part_in_r²SCAN_eV": -1.28}], "in_r²SCAN": {"bader_charge_without_and_with_the_hole_e": [-1.26, -1.2], "species'_gain_of_bader_electrons_with_the_hole": 0.16, "range_of_the_like_atoms'_initial-state_shifts_from_this_one_eV": [0.0, 0.27], "correction_for_the_hole's_images_already_included_eV": 3.01}}, {"line": "C 1s", "atom": "C3", "which_is": "C in C11H24HfN3, bonded to 3 H and N", "atoms_like_it_with_itself": 6, "bond_lengths_ang": {"H": [1.1, 1.1, 1.1], "N": [1.46]}, "height_over_the_clean_face's_outermost_heavy_atom_ang": 2.7, "binding_energy_eV": {"r²SCAN": 290.07, "HSE06": 290.07, "PBEsol": 290.03}, "shifts": [{"from": "free HfCp(NMe2)3's C bonded to 3 H and N", "eV": {"r²SCAN": -0.68, "HSE06": -0.7, "PBEsol": -0.7}, "initial-state_part_in_r²SCAN_eV": 0.46, "final-state_part_in_r²SCAN_eV": -1.14}], "in_r²SCAN": {"bader_charge_without_and_with_the_hole_e": [0.3, -0.76], "species'_gain_of_bader_electrons_with_the_hole": 0.11, "range_of_the_like_atoms'_initial-state_shifts_from_this_one_eV": [-0.33, 0.42], "correction_for_the_hole's_images_already_included_eV": 3.2}}, {"line": "N 1s", "atom": "N4", "which_is": "N in C11H24HfN3, bonded to H, 2 C and Hf", "atoms_like_it_with_itself": 1, "bond_lengths_ang": {"H": [1.02], "C": [1.47, 1.47], "Hf": [2.55]}, "hydrogen_bonds": ["donated to O, 2.17 Å from the H"], "height_over_the_clean_face's_outermost_heavy_atom_ang": 2.1, "binding_energy_eV": {"r²SCAN": 404.26, "HSE06": 404.33, "PBEsol": 404.29}, "shifts": [{"from": "free HfCp(NMe2)3's N bonded to 2 C and Hf (the mean of 3 such atoms, at 402.88 eV in r²SCAN, which lie from 402.71 to 402.98)", "eV": {"r²SCAN": 1.38, "HSE06": 1.46, "PBEsol": 1.22}, "initial-state_part_in_r²SCAN_eV": 1.92, "final-state_part_in_r²SCAN_eV": -0.54}], "in_r²SCAN": {"bader_charge_without_and_with_the_hole_e": [-1.17, -1.2], "species'_gain_of_bader_electrons_with_the_hole": 0.11, "correction_for_the_hole's_images_already_included_eV": 3.1}}, {"line": "C 1s", "atom": "C5", "which_is": "C in C11H24HfN3, bonded to H, 2 C and Hf", "atoms_like_it_with_itself": 5, "bond_lengths_ang": {"H": [1.08], "C": [1.41, 1.42], "Hf": [2.53]}, "height_over_the_clean_face's_outermost_heavy_atom_ang": 2.4, "binding_energy_eV": {"r²SCAN": 289.21, "HSE06": 289.3, "PBEsol": 289.25}, "shifts": [{"from": "free HfCp(NMe2)3's C bonded to H, 2 C and Hf", "eV": {"r²SCAN": -0.72, "HSE06": -0.73, "PBEsol": -0.74}, "initial-state_part_in_r²SCAN_eV": 0.41, "final-state_part_in_r²SCAN_eV": -1.13}], "in_r²SCAN": {"bader_charge_without_and_with_the_hole_e": [-0.2, -1.27], "species'_gain_of_bader_electrons_with_the_hole": 0.13, "correction_for_the_hole's_images_already_included_eV": 3.17}}, {"line": "O 1s", "atom": "O6", "which_is": "surface O bonded to Ge, and to Hf of the species", "atoms_like_it_with_itself": 1, "bond_lengths_ang": {"Ge": [1.76], "species Hf": [1.97]}, "height_over_the_clean_face's_outermost_heavy_atom_ang": 0.1, "binding_energy_eV": {"r²SCAN": 534.5, "HSE06": 534.44, "PBEsol": 534.61}, "in_r²SCAN": {"bader_charge_without_and_with_the_hole_e": [-1.26, -0.77], "correction_for_the_hole's_images_already_included_eV": 2.83}}], "agreement_of_the_functionals": {"shifts_whose_sign_they_agree_on": 5, "shifts_whose_sign_they_disagree_on": 0, "their_mean_span": "0.08 eV, or 9% of the shifts' mean size"}, "clean_face's_top_atoms'_binding_energies_in_r²SCAN_eV": ["O bonded to H and Ge, 0.0 Å deep: 536.06"], "structure": {"about": "In Å, with z along the outward normal. The atoms with lines are numbered, and the rest of the species and the slab's nearest atoms follow.", "cell_ang": [[11.313, 0.0, 0.0], [0.0, 11.313, 0.0], [0.0, 0.0, 27.0]], "atoms": ["Hf1 0.00 0.00 0.00", "N2 0.90 1.86 -0.66", "C3 2.78 -0.25 0.84", "N4 -0.18 -2.53 0.21", "C5 -2.41 -0.57 0.53", "O6 0.36 -0.67 -1.82", "H -0.77 -2.76 -0.59", "C -1.83 -0.20 1.77", "C -1.50 1.17 1.72", "C -1.86 1.65 0.44", "C -2.42 0.58 -0.29", "H -2.77 -1.54 0.23", "H -1.68 -0.86 2.62", "H -1.02 1.74 2.50", "H -1.73 2.66 0.09", "H -2.79 0.61 -1.31", "C 1.16 -3.09 -0.04", "C -0.74 -3.19 1.39", "H 1.77 -2.93 0.85", "H 1.13 -4.16 -0.25", "H 1.62 -2.58 -0.87", "H -1.79 -2.94 1.51", "H -0.66 -4.28 1.31", "H -0.20 -2.87 2.27", "N 1.45 -0.18 1.42", "C 1.52 -0.17 2.86", "H 2.74 -0.32 -0.25", "H 3.38 0.65 1.07", "H 3.35 -1.12 1.21", "H 2.11 0.68 3.23", "H 0.53 -0.11 3.30", "H 2.01 -1.08 3.25", "C 1.23 2.88 0.32", "C 0.31 2.51 -1.82", "H 0.34 3.44 0.66", "H 1.69 2.43 1.20", "H 1.93 3.62 -0.09", "H -0.08 1.76 -2.52", "H 1.04 3.13 -2.36", "H -0.52 3.18 -1.55", "Ge 0.86 -0.98 -3.48", "H 2.52 1.88 -1.37", "H 3.17 -3.15 -2.17", "O -2.45 -3.34 -1.84", "H -2.76 -8.61 -2.07", "H 0.13 -5.81 -2.05", "O 3.41 2.19 -1.72", "H -3.16 -3.92 -1.55", "Ge 2.68 -2.73 -3.56", "H 5.85 -0.32 -2.08", "Ge 1.80 0.93 -4.72", "Ge 3.69 1.84 -3.44", "Ge -0.21 -5.50 -3.52", "Ge -3.07 -8.32 -3.54", "Ge -1.17 -7.37 -4.77", "Ge -2.00 -3.75 -3.56", "Ge -1.03 -1.87 -4.77"]}, "run_times": ["the ground state of a slab in VASP, in PBEsol and then r²SCAN, with its answer to a field (122 atoms): 2,159 s on 16 vCPUs (AMD EPYC).", "the ground state of a slab in VASP, in PBEsol and then r²SCAN and then HSE06 (122 atoms): 4,211 s on 16 vCPUs (AMD EPYC).", "a core hole of a slab in VASP, in PBEsol and then r²SCAN, 6 runs (122 atoms): 735 to 1,524 s each on 16 vCPUs (AMD EPYC, Intel Xeon).", "a core hole of a slab in VASP, in PBEsol and then r²SCAN and then HSE06, 6 runs (122 atoms): 2,007 to 3,170 s each on 16 vCPUs (AMD EPYC, Intel Xeon)."]}